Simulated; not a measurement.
{"formula": "Gd2FeCoSi2", "space_group": "P-4m2", "property": "Mössbauer parameters", "of": {"nucleus": "155Gd"}, "method": {"name": "r²SCAN", "program": "dft", "known_error": "In our tests its isomer shifts missed 17 measured ones by 0.02 mm/s on average, of a range of 0.7."}, "notes": ["The parameters are for atoms at rest. Velocities are for the γ ray of 86.5 keV. The coupling is eQVzz, for the ground level's tabulated quadrupole moment Q of +1270 mb (Stone, IAEA, INDC(NDS)-0833, 2021).", "The isomer shift is against a source in SmPd₃, from the density at the nucleus by a straight line that is fitted to the measured shifts of 17 sites. Thirteen of those sites are in closely related silicides, and none is in an oxide. In our tests on three metals, Vzz was 0.4 to 1.6 times the measured one.", "Spin–orbit coupling is left out, which can move the gradients at and beside Gd. In our tests it moved some heavy elements' by next to nothing, and Bi's in Bi₂Se₃ by over half.", "The gradients are those of the magnetic state, whose order, uneven filling of the orbitals or slight distortion can give a site a gradient or an asymmetry that the structure's symmetry forbids.", "The remaining notes are on the crystal's structure and ground state.", "r²SCAN puts the magnetic metals Cr, Fe and Co too low in energy beside many of their compounds, so one that has been made can seem unstable, most of all where that element is among its competing phases.", "r²SCAN can give a metal moments that are too large, or that the real one lacks, and can choose the wrong order."], "values": {"sites": {"Gd": {"isomer_shift_mm_per_s": 0.36, "quadrupole_coupling_mm_per_s": -1.33, "Vzz_1e21_V_per_m2": -3.03, "asymmetry": 0.71, "Vzz_axis": "at right angles to c"}}}, "structure": {"cell": {"a": 4.029, "c": 6.643}, "sites": [["Gd", "2g", 0, 0.5, 0.3215], ["Fe", "1a", 0, 0, 0], ["Co", "1b", 0.5, 0.5, 0], ["Si", "2g", 0, 0.5, 0.8198]], "relaxed_in": "r²SCAN", "starting_structure": "a calculated one from the Open Quantum Materials Database"}, "ground_state": {"method": "r²SCAN", "program": "dft", "energy_above_hull_meV_per_atom": 59, "magnetic_order": "ferrimagnetic"}, "notes_on_the_results": {"notes": ["No hyperfine field is given, since in our tests at Eu and Gd its contact part was 3 to 8 times the whole measured field."]}, "run_times": {"this_property": ["r²SCAN single point with electric field gradients, 2 runs (6 atoms, spin-polarised): 43 s (1,690 k-points) and 68 s (3,600 k-points) on 16 vCPUs (AMD EPYC)."]}}